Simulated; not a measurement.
{"material": "amorphous SiO₂/largely crystalline HfO₂ with an oxide layer of 75% Yb and 25% Mg", "family": "dipole layers between amorphous silica and largely crystalline hafnia", "design": {"dopant": "Mg", "codopant": "Yb", "share": 75}, "added_cations_1e14_per_cm2": {"Mg": 1.81, "Yb": 5.44}, "method": "Learned potentials made this structure. NEP89 quenched the two films, and PET-MAD relaxed them, and then, with every mass set to 25 u, melted the middle of the stack at 5000 K, held it at 3200 K for 4.5 ps, cooled it to 1400 K in 9 ps and then to 100 K, and relaxed it. r²SCAN in VASP at 420 eV (PAW, Γ point, dipole correction) then relaxed it for up to 12 steps, towards 0.12 eV/Å. Atoms tagged 0 stayed where the potentials put them, and those tagged 2 moved as one body. A threshold shift is the vacuum step of a blank, which is the same stack with a layer of HfO₂, less this stack's. The learned potential is poor for open 4f shells, so it melted Lu in place of Yb, and only the DFT relaxation tells the two apart. There Yb is trivalent, with its 4f electrons held in the core, so their levels are left out of the gap. Our DFT code has no PAW file of Eu, Gd or Yb with 4f in the core, so VASP calculated these cells. The undoped ones are our DFT code's.", "check_against_measurements": "This method missed its check: for six elements, differences between mean shifts were 0.32 V off, where 0.25 was allowed and predicting no change gives 0.44. That supports a large change's direction, and not its size. The other quantities are unchecked. No measured shift was compared for Yb.", "limits": "There is no silicon channel, gate metal or fixed charge, and the layer was put at the interface by hand. The potentials have no explicit long-range electrostatics. PET-MAD's energies favour large dipoles more than r²SCAN's do, so it probably exaggerates differences between layers. The slab's free faces can set its gap. The melt's height is fixed by an assumed volume for each oxide, which the added thickness mostly repeats.", "note": "This is one small glass. Its step scatters from glass to glass by 0.6 to 1.2 V, depending on the layer, so only the mean of many is a prediction. A state's shares are of its weight inside VASP's PAW spheres, and another division would give other shares.", "zero_of_the_shifts": "The blank only adds HfO₂ to HfO₂, which should shift nothing, yet its vacuum step lies 0.26 ± 0.05 V from that of the stack with no layer, for an unknown cause. So the zero of these shifts is unsure by about that much, and those from the blank were mostly more negative than the measured ones.", "threshold_shift_of_all_cells_V": {"mean": -0.277, "standard_error": 0.067, "cells": 126, "mean_from_the_stack_with_no_layer": -0.003}, "left_out_of_the_mean_because": "the gap was under 0.2 eV", "r2SCAN": {"vacuum_step_hafnia_less_silica_eV": -3.007, "slab_gap_eV": 0.036, "highest_filled_state_shares": {"O": 0.94, "Si": 0.01, "Hf": 0.04, "Mg": 0.0, "Yb": 0.01}, "lowest_empty_state_shares": {"O": 0.26, "Si": 0.01, "Hf": 0.68, "Mg": 0.0, "Yb": 0.05}, "threshold_shift_V": 2.009, "largest_force_left_eV_per_angstrom": 4.414, "dopants": {"Mg": {"effective_coordination_number": 3.91, "oxygen_bond_angstrom": 1.999, "share_of_its_oxygens_on_Si": 0.75, "share_of_its_oxygens_on_Hf": 0.38}, "Yb": {"effective_coordination_number": 5.28, "oxygen_bond_angstrom": 2.221, "share_of_its_oxygens_on_Si": 0.54, "share_of_its_oxygens_on_Hf": 0.54}}, "Si_O_Si_bridges": 39, "oxygens_on_one_Si": 18, "O_O_bonds": 0}, "structure_from_the_learned_potentials": {"cell_angstrom": [10.5, 10.5, 29.0], "elements": "O O Si Si Si Si O Si O O O Si O O O O O O O O Si Si Si Si O O O O O O O Si O O O O O O Si O Si O O O Si Si Si Si O O Si Si Si O O O Si O O O O O O Si Si Si O O O O O O Hf O O O Hf O Hf O O Hf Hf O Hf O O O O Hf O Hf Hf O O O O O O O O O O O O O O O O Hf O O Hf Hf O Hf O O O O Hf Hf Hf O Hf Hf Hf Hf O O O O O O Hf O O O O Hf Hf O O Hf O O Mg Yb O O Yb O Mg Yb O O Yb Yb O O O O Yb", "tags": "0100001111100111010100100100001000100110110110111110111110110001001100001121112222212221222111221122212121111112122221121212122112112221121121211111111111111111111", "positions_angstrom": [[1.488, 1.186, 7.024], [3.392, 1.536, 9.666], [5.208, 3.607, 6.368], [2.001, 6.512, 8.589], [0.108, 1.765, 7.719], [2.524, 10.424, 6.798], [5.513, 5.958, 12.753], [8.618, 8.17, 12.917], [2.123, 3.738, 10.539], [4.139, 1.122, 12.34], [0.308, 5.138, 13.78], [10.142, 4.735, 8.019], [2.964, 9.984, 8.317], [4.441, 4.262, 14.37], [9.087, 3.3, 11.543], [0.568, 8.156, 15.415], [0.076, 7.246, 5.225], [1.978, 10.186, 13.43], [6.92, 10.474, 6.237], [7.519, 4.257, 13.584], [5.449, 0.636, 6.571], [6.545, 5.991, 6.51], [3.028, 5.123, 10.73], [3.738, 6.014, 6.233], [5.057, 3.62, 7.985], [6.774, 3.829, 9.937], [7.717, 6.801, 5.754], [5.443, 2.107, 5.892], [2.614, 6.814, 5.401], [1.752, 9.341, 5.867], [2.375, 6.543, 10.189], [5.653, 4.68, 9.048], [9.348, 0.839, 7.21], [1.266, 7.563, 7.593], [4.733, 9.88, 10.535], [9.539, 5.99, 7.198], [3.376, 6.123, 7.818], [8.882, 8.646, 16.903], [7.078, 5.587, 12.769], [9.103, 8.836, 6.34], [2.622, 1.054, 12.94], [8.298, 10.439, 9.485], [10.342, 3.314, 7.238], [7.829, 5.636, 11.337], [4.121, 5.59, 13.536], [9.23, 7.217, 6.154], [1.979, 2.126, 10.145], [5.77, 0.031, 14.811], [4.506, 5.045, 10.129], [9.178, 4.531, 9.272], [8.239, 4.271, 10.52], [4.172, 0.146, 9.196], [10.07, 7.551, 16.542], [5.592, 9.766, 13.345], [6.763, 0.682, 11.576], [9.059, 6.401, 15.958], [5.272, 0.047, 11.944], [7.96, 9.428, 8.434], [0.621, 1.857, 9.291], [9.211, 0.38, 12.066], [6.523, 4.466, 5.942], [3.907, 4.44, 5.806], [3.986, 0.092, 6.051], [8.088, 10.223, 11.102], [1.427, 7.761, 5.976], [8.323, 10.082, 7.008], [3.364, 6.783, 14.253], [2.974, 5.198, 12.351], [5.176, 6.732, 6.043], [1.083, 5.178, 8.629], [6.45, 5.825, 8.161], [5.37, 0.556, 8.19], [7.251, 1.801, 19.75], [2.214, 8.393, 19.851], [7.398, 4.438, 21.953], [2.275, 3.64, 16.302], [5.458, 9.879, 18.027], [5.68, 3.063, 19.901], [7.399, 8.219, 23.332], [0.403, 6.972, 21.75], [3.898, 4.444, 21.962], [5.649, 5.554, 22.236], [3.897, 8.222, 23.338], [3.761, 8.763, 17.92], [5.649, 0.31, 22.244], [0.399, 4.443, 21.962], [9.148, 1.673, 23.724], [3.35, 3.494, 18.837], [2.148, 1.678, 23.732], [3.898, 2.974, 23.356], [5.649, 1.675, 23.722], [0.391, 7.511, 19.725], [7.403, 7.059, 19.692], [0.369, 3.662, 17.978], [2.149, 9.37, 23.769], [2.148, 4.122, 23.775], [7.182, 0.603, 17.942], [7.846, 6.839, 13.565], [9.145, 4.118, 23.774], [0.401, 9.697, 21.952], [3.891, 1.724, 21.769], [5.847, 8.35, 19.264], [2.147, 6.927, 23.715], [5.647, 0.471, 20.032], [7.397, 1.72, 21.767], [2.354, 0.643, 20.017], [10.169, 1.971, 14.094], [5.575, 5.929, 20.123], [8.975, 0.684, 20.007], [3.922, 2.795, 15.535], [0.461, 9.256, 18.33], [3.886, 6.973, 21.752], [9.196, 10.135, 18.331], [0.4, 8.22, 23.337], [5.651, 9.366, 23.764], [2.149, 0.316, 22.25], [7.399, 9.693, 21.946], [1.549, 0.892, 16.889], [7.193, 5.973, 18.017], [3.897, 9.697, 21.952], [0.468, 2.412, 16.369], [0.398, 2.973, 23.356], [4.001, 1.875, 19.743], [9.15, 6.923, 23.704], [2.283, 10.101, 18.342], [9.148, 5.554, 22.236], [2.148, 5.56, 22.241], [3.912, 7.287, 19.52], [6.074, 9.413, 15.992], [5.652, 4.12, 23.775], [8.927, 8.433, 19.59], [8.421, 9.193, 14.162], [5.647, 6.926, 23.702], [0.4, 1.725, 21.769], [7.398, 2.971, 23.352], [4.077, 0.827, 17.982], [9.198, 5.865, 19.975], [9.147, 9.363, 23.762], [7.814, 3.203, 18.381], [7.586, 2.223, 16.571], [9.15, 0.31, 22.245], [4.449, 0.878, 15.13], [7.397, 6.966, 21.748], [2.109, 4.786, 18.174], [1.926, 5.848, 19.912], [9.399, 1.124, 16.85], [7.577, 8.078, 15.564], [8.176, 2.093, 13.074], [7.858, 8.678, 11.554], [8.964, 3.577, 15.992], [9.095, 4.936, 17.93], [2.421, 2.354, 13.911], [9.049, 5.015, 14.647], [0.76, 3.378, 12.773], [1.64, 1.541, 11.644], [5.657, 3.071, 16.639], [10.422, 10.148, 13.934], [5.549, 4.565, 18.395], [0.309, 6.656, 17.761], [7.013, 1.169, 14.776], [3.824, 5.956, 17.994], [10.23, 8.119, 12.74], [1.321, 6.989, 13.781]]}, "structure_after_r2SCAN": {"cell_angstrom": [10.5, 10.5, 29.0], "elements": "O O Si Si Si Si O Si O O O Si O O O O O O O O Si Si Si Si O O O O O O O Si O O O O O O Si O Si O O O Si Si Si Si O O Si Si Si O O O Si O O O O O O Si Si Si O O O O O O Hf O O O Hf O Hf O O Hf Hf O Hf O O O O Hf O Hf Hf O O O O O O O O O O O O O O O O Hf O O Hf Hf O Hf O O O O Hf Hf Hf O Hf Hf Hf Hf O O O O O O Hf O O O O Hf Hf O O Hf O O Mg Yb O O Yb O Mg Yb O O Yb Yb O O O O Yb", "tags": "0100001111100111010100100100001000100110110110111110111110110001001100001121112222212221222111221122212121111112122221121212122112112221121121211111111111111111111", "positions_angstrom": [[1.488, 1.186, 7.024], [3.393, 1.545, 9.702], [5.208, 3.607, 6.368], [2.001, 6.512, 8.589], [0.108, 1.765, 7.719], [2.524, 10.424, 6.798], [5.434, 6.21, 12.852], [8.561, 8.486, 12.908], [2.184, 3.807, 10.581], [4.064, 1.231, 12.4], [0.246, 5.254, 13.874], [10.142, 4.735, 8.019], [2.964, 9.984, 8.317], [4.299, 4.542, 14.531], [9.054, 3.54, 11.711], [0.401, 8.202, 15.553], [0.076, 7.246, 5.225], [1.845, 10.416, 13.588], [6.92, 10.474, 6.237], [7.366, 4.49, 13.594], [5.449, 0.636, 6.571], [6.545, 5.991, 6.51], [3.056, 5.196, 10.742], [3.738, 6.014, 6.233], [5.057, 3.62, 7.985], [6.769, 3.857, 9.967], [7.717, 6.801, 5.754], [5.443, 2.107, 5.892], [2.614, 6.814, 5.401], [1.752, 9.341, 5.867], [2.377, 6.591, 10.182], [5.653, 4.68, 9.048], [9.348, 0.839, 7.21], [1.266, 7.563, 7.593], [4.743, 9.981, 10.595], [9.539, 5.99, 7.198], [3.376, 6.123, 7.818], [8.623, 8.709, 16.934], [6.997, 5.821, 12.723], [9.103, 8.836, 6.34], [2.537, 1.203, 12.958], [8.573, 11.619, 9.944], [10.342, 3.314, 7.238], [7.713, 5.746, 11.287], [4.025, 5.815, 13.576], [9.23, 7.217, 6.154], [2.002, 2.202, 10.147], [5.559, 0.164, 14.832], [4.533, 5.095, 10.145], [9.211, 4.593, 9.325], [8.215, 4.357, 10.524], [4.172, 0.146, 9.196], [9.801, 7.618, 16.565], [5.436, 9.861, 13.404], [6.685, 0.954, 11.814], [8.804, 6.466, 15.979], [5.24, 0.192, 11.979], [7.96, 9.428, 8.434], [0.699, 1.979, 9.259], [9.146, 0.662, 12.499], [6.523, 4.466, 5.942], [3.907, 4.44, 5.806], [3.986, 0.092, 6.051], [8.231, 10.712, 11.13], [1.427, 7.761, 5.976], [8.323, 10.082, 7.008], [3.207, 6.996, 14.265], [2.986, 5.35, 12.36], [5.176, 6.732, 6.043], [1.083, 5.178, 8.629], [6.45, 5.825, 8.161], [5.37, 0.556, 8.19], [6.919, 1.867, 19.727], [1.92, 8.445, 19.819], [7.047, 4.53, 21.92], [2.042, 3.686, 16.367], [5.148, 9.944, 17.99], [5.345, 3.111, 19.861], [7.048, 8.31, 23.298], [0.052, 7.064, 21.717], [3.548, 4.535, 21.929], [5.298, 5.646, 22.203], [3.546, 8.313, 23.304], [3.45, 8.832, 17.898], [5.298, 0.402, 22.211], [0.048, 4.534, 21.929], [8.797, 1.765, 23.691], [2.994, 3.564, 18.916], [1.797, 1.769, 23.699], [3.547, 3.065, 23.322], [5.298, 1.767, 23.689], [0.078, 7.626, 19.727], [7.09, 7.136, 19.667], [0.077, 3.814, 17.99], [1.798, 9.462, 23.735], [1.798, 4.214, 23.742], [6.847, 0.705, 17.952], [7.792, 7.087, 13.444], [8.794, 4.21, 23.74], [0.05, 9.788, 21.919], [3.54, 1.816, 21.736], [5.519, 8.416, 19.233], [1.796, 7.019, 23.682], [5.314, 0.534, 20.042], [7.046, 1.812, 21.734], [2.031, 0.702, 19.992], [10.136, 2.242, 14.362], [5.248, 6.012, 20.118], [8.605, 0.726, 20.037], [3.688, 2.968, 15.484], [0.13, 9.406, 18.46], [3.536, 7.064, 21.718], [8.856, 10.211, 18.342], [0.05, 8.312, 23.304], [5.3, 9.458, 23.73], [1.798, 0.408, 22.216], [7.048, 9.784, 21.912], [1.239, 0.899, 16.811], [6.874, 6.04, 18.022], [3.546, 9.789, 21.919], [0.18, 2.494, 16.396], [0.047, 3.065, 23.323], [3.673, 1.925, 19.717], [8.799, 7.015, 23.671], [1.966, 10.178, 18.299], [8.798, 5.645, 22.203], [1.797, 5.652, 22.208], [3.613, 7.368, 19.474], [5.834, 9.523, 16.022], [5.301, 4.211, 23.741], [8.598, 8.483, 19.591], [8.329, 9.355, 14.274], [5.296, 7.018, 23.669], [0.049, 1.817, 21.736], [7.048, 3.063, 23.319], [3.762, 0.876, 17.989], [8.826, 5.928, 19.995], [8.796, 9.455, 23.729], [7.534, 3.289, 18.442], [7.309, 2.334, 16.605], [8.799, 0.402, 22.212], [4.268, 1.044, 15.198], [7.046, 7.058, 21.715], [1.812, 4.855, 18.198], [1.604, 5.912, 19.934], [9.119, 1.239, 16.952], [7.354, 8.221, 15.495], [7.915, 2.293, 13.088], [7.936, 9.111, 11.548], [8.666, 3.696, 16.043], [8.789, 5.021, 17.919], [2.384, 2.569, 13.868], [8.926, 5.114, 14.635], [0.586, 3.481, 12.771], [1.58, 1.665, 11.664], [5.402, 3.183, 16.683], [10.308, 10.385, 14.16], [5.246, 4.647, 18.397], [-0.009, 6.755, 17.83], [6.81, 1.3, 14.85], [3.519, 6.02, 17.994], [10.188, 8.393, 12.857], [1.163, 7.176, 13.819]]}, "run_times": ["melt and quench of 2 cells with the learned potential PET-MAD, 64 runs (163 atoms): 2,110 to 5,695 s each on 4 vCPUs (AMD EPYC, Intel Xeon).", "r²SCAN relaxation in VASP, 128 runs (163 atoms): 940 to 15,876 s each on 16 vCPUs (AMD EPYC, Intel Xeon).", "HSE06 single point in VASP, 4 runs (163 atoms): 1,570 to 2,206 s each on 16 vCPUs (AMD EPYC)."]}